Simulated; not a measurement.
{"formula": "GaH2P3O10·2H2O", "space_group": "P2/c", "property": "Seebeck coefficient against doping and temperature", "of": {"carriers": "electrons"}, "method": {"name": "Boltzmann equation at a constant relaxation time, on r²SCAN's bands with spin–orbit coupling and without rVV10", "program": "The DFT code and BoltzTraP2 26.3.1", "known_error": "In our only tests with gaps over 1 eV in r²SCAN, on three oxides and TiCoSb, whose gaps reach 2.2 eV, it fell short of all 14 measured coefficients, typically by a third. Our checks add no k-points between the lines that a note describes, so a value can occasionally be off by several times what they show, above all where many bands cross near an edge, as in a supercell."}, "notes": ["Each mass is that of one parabolic band with as many electrons and the same conductivity or Seebeck coefficient.", "The values without an axis are for grains of all orientations side by side. In so low a symmetry the axes are the conductivity's principal ones, which are found anew at each doping and temperature.", "While one sign of carrier conducts, the coefficient depends on how the relaxation time changes with energy, and not on its length. The second set of values has scattering in proportion to the density of states, which in doped crystals missed measurements by more, nearly always falling short, and sometimes had the wrong sign.", "The highest power factor is sought among the dopings of 10¹⁷ to 10²¹ per cm³ that give the coefficient the carriers' own sign, and leave the Fermi level within 0.5 eV of the gap.", "Doping only moves the Fermi level in the static crystal's bands, which is crude at 10²¹ per cm³. Phonon drag and polarons are left out, and whether the crystal can be so doped or so heated isn't calculated.", "The remaining notes are on the crystal's structure and ground state.", "The gap in r²SCAN+rVV10 is typically 20 to 30% too narrow, by our tests."], "caution": "Some of these results are doubtful; see the notes after them.", "values": {"net_doping_per_cm3": [1e+18, 1e+19, 1e+20, 1e+21], "seebeck_coefficient_microvolt_per_K": {"300 K": [-408, -217, -70, null], "600 K": [-498, -302, -127, null], "900 K": [-551, -354, -168, null]}, "seebeck_coefficient_with_scattering_by_density_of_states_microvolt_per_K": {"300 K": [-364, -176, -46, null], "600 K": [-451, -257, -90, null], "900 K": [-502, -306, -126, null]}, "seebeck_coefficient_by_axis_microvolt_per_K": {"best conducting": {"300 K": [-408, -217, -70, null], "600 K": [-498, -302, -128, null], "900 K": [-552, -355, -170, null]}, "second": {"300 K": [-408, -217, -71, null], "600 K": [-498, -302, -127, null], "900 K": [-550, -354, -168, null]}, "third": {"300 K": [-408, -217, -70, null], "600 K": [-497, -302, -126, null], "900 K": [-549, -352, -167, null]}}, "conductivity_over_relaxation_time_1e18_per_ohm_m_s": {"300 K": [0.054, 0.54, 5.2, null], "600 K": [0.053, 0.53, 5.1, null], "900 K": [0.051, 0.51, 5.0, null]}, "conductivity_over_relaxation_time_by_axis_1e18_per_ohm_m_s": {"best conducting": {"300 K": [0.056, 0.55, 5.4, null], "600 K": [0.054, 0.54, 5.3, null], "900 K": [0.053, 0.53, 5.2, null]}, "second": {"300 K": [0.055, 0.54, 5.3, null], "600 K": [0.053, 0.53, 5.2, null], "900 K": [0.052, 0.52, 5.1, null]}, "third": {"300 K": [0.052, 0.52, 5.0, null], "600 K": [0.05, 0.5, 4.9, null], "900 K": [0.049, 0.49, 4.7, null]}}, "fermi_level_above_the_conduction_band_bottom_eV": {"300 K": [-0.06, 0.01, 0.15, null], "600 K": [-0.17, -0.04, 0.13, null], "900 K": [-0.3, -0.12, 0.1, null]}, "conductivity_mass_in_electron_masses": {"300 K": [0.52, 0.52, 0.54, null], "600 K": [0.53, 0.54, 0.55, null], "900 K": [0.55, 0.55, 0.56, null]}, "seebeck_mass_in_electron_masses": {"300 K": [0.51, 0.51, 0.52, null], "600 K": [0.52, 0.52, 0.52, null], "900 K": [0.52, 0.52, 0.52, null]}, "highest_power_factor_over_relaxation_time_1e10_W_per_m_K2_s": {"300 K": 3.0, "600 K": 8.2, "900 K": 14}, "doping_at_that_power_factor_per_cm3": {"300 K": 3e+19, "600 K": 9e+19, "900 K": 1e+20}, "seebeck_coefficient_at_that_power_factor_microvolt_per_K": {"300 K": -128, "600 K": -134, "900 K": -142}, "gap_of_these_bands_eV": 6.23}, "structure": {"cell": {"a": 7.824, "b": 4.877, "c": 11.759, "beta": 96.44}, "sites": [["Ga", "2a", 0, 0, 0], ["H", "4g", 0.2996, 0.0918, 0.3728], ["H", "4g", 0.4773, 0.0459, 0.8615], ["H", "4g", 0.5048, 0.3777, 0.3647], ["P", "2e", 0, 0.7567, 0.25], ["P", "4g", 0.2263, 0.4924, 0.0965], ["O", "4g", 0.0773, 0.0833, 0.8517], ["O", "4g", 0.1449, 0.44, 0.7142], ["O", "4g", 0.1456, 0.3216, 0.5035], ["O", "4g", 0.1999, 0.1908, 0.0751], ["O", "4g", 0.4115, 0.1213, 0.3469], ["O", "4g", 0.4199, 0.4449, 0.6242]], "relaxed_in": "r²SCAN+rVV10", "starting_structure": "a calculated one from the Materials Cloud three-dimensional crystals database, as copied in the data set Massive Atomic Diversity"}, "ground_state": {"method": "r²SCAN+rVV10", "program": "dft", "energy_above_hull_meV_per_atom": 9, "magnetic_order": "none"}, "notes_on_the_results": {"notes": ["The bands have a gap of 6.23 eV, against a gap of 6.23 eV without spin–orbit coupling.", "Within 0.3 eV of their bottom, the conduction bands have minima at Γ (one valley).", "The sums count the calculated bands' states within 1.2 eV of the band edges, with BoltzTraP2's limit on the Fermi function's argument (fd._FD_XMAX) set to 60. For the second set, our script finds the mean squared velocity at each energy in bins of 0.005 meV, on up to eight randomly shifted k-meshes.", "BoltzTraP2 interpolated the bands from 253 k-points that symmetry leaves distinct, and misses further points near the edges by about 1 meV. The crystal's lattice planes lie up to 11.7 Å apart, so each k-point near a band edge was put on a line of 12 across the zone, at right angles to those planes. As a check, the sums were repeated with lines of half as many, and with a Fourier series that is smoother from one line to the next, each time with other random shifts. That changes the given tables of Seebeck coefficients and conductivities by 4% or less, with a coefficient's size taken as at least 86 μV/K and at most 500.", "A null Seebeck coefficient at one doping is where the Fermi level would lie over 0.5 eV beyond the gap, which wasn't calculated."]}, "run_times": {"this_property": ["r²SCAN single point (44 atoms, 24 k-points): 17 s on 4 vCPUs (AMD EPYC).", "r²SCAN single point (44 atoms, 96 k-points): 15 s on 16 vCPUs (AMD EPYC).", "r²SCAN single point with band energies, 2 runs (44 atoms, 24 k-points): 8 s (bands at 11 k-points) and 17 s (bands at 76 k-points) on 16 vCPUs (AMD EPYC).", "r²SCAN+SOC single point with band energies, 3 runs (44 atoms, 24 k-points): from 34 s (bands at 10 k-points) to 88 s (bands at 75 k-points) on 16 vCPUs (Intel Xeon), summing to 3.3 min.", "r²SCAN+SOC single point with band energies (44 atoms, 24 k-points, bands at 165 k-points): 4.2 min on 16 vCPUs (Intel Xeon).", "BoltzTraP2, band interpolation and Boltzmann transport, 3 runs (44 atoms, 21 bands): from 25 s to 26 s (both of those: 253 irreducible k-points) on 4 vCPUs (AMD EPYC), summing to 76 s.", "BoltzTraP2, band interpolation and search for valleys (44 atoms, 21 bands, 94 irreducible k-points): 2 s on 4 vCPUs (AMD EPYC).", "Together these used 2.3 vCPU-hours."]}}